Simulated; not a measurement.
{"formula": "NaZnInCl6", "space_group": "P-31c", "property": "spin–orbit splittings at the band edges", "method": {"name": "r²SCAN with spin–orbit coupling", "program": "dft", "known_error": "In our tests on 11 semiconductors with no atom heavier than tellurium, r²SCAN's split-off energies were typically 5% under the measured ones (in Carrier and Wei, arXiv:cond-mat/0403409), while its gaps are usually too narrow, and its spin splittings have had only one test against measurement (Sakano et al., arXiv:1205.3005)."}, "notes": ["The bands, and so the gap, were made self-consistent with spin–orbit coupling, with no atom moved.", "The crystal has an inversion, which with time reversal keeps every level twofold, so no band's spins are split.", "Coordinates of k are in the reciprocal axes of the conventional cell.", "The remaining notes are on the crystal's structure and ground state.", "The gap of a halide in r²SCAN+rVV10 is typically 25 to 35% too narrow, by our tests."], "structure": {"cell": {"a": 6.366, "c": 12.09}, "sites": [["Na", "2b", 0, 0, 0], ["Zn", "2c", "1/3", "2/3", 0.25], ["In", "2d", "2/3", "1/3", 0.25], ["Cl", "12i", 0.0081, 0.3616, 0.1331]], "relaxed_in": "r²SCAN+rVV10", "starting_structure": "a calculated one from the Alexandria database"}, "values": {"r²SCAN_gap_without_the_coupling_eV": 4.3, "r²SCAN_gap_with_the_coupling_eV": 4.3, "valence_top_at": "near k = (0.29, −0.15, 0.37)", "conduction_bottom_at": "Γ", "valence_spin_splitting_meV": 0, "valence_spin_splitting_coefficient_α_eV_Å": 0, "conduction_spin_splitting_meV": 0, "conduction_spin_splitting_coefficient_α_eV_Å": 0}, "ground_state": {"method": "r²SCAN+rVV10", "program": "dft", "energy_above_hull_meV_per_atom": 4, "magnetic_order": "none"}, "notes_on_the_results": {"notes": ["Without the coupling, neither edge is a threefold level that lies clear of the other bands, so no split-off energy is given."]}, "run_times": {"this_property": ["r²SCAN single point, 2 runs (18 atoms): 6 s (32 k-points) and 20 s (108 k-points) on 4 vCPUs (Intel Xeon).", "r²SCAN single point with band energies (18 atoms, 32 k-points, bands at 39 k-points): 38 s on 16 vCPUs (Intel Xeon).", "r²SCAN single point with band energies (18 atoms, 32 k-points, bands at 22 k-points): 21 s on 4 vCPUs (Intel Xeon).", "r²SCAN+SOC single point with band energies (18 atoms, 32 k-points, with a search for the band edges over many further k-points): 19 s on 16 vCPUs (Intel Xeon).", "Together these used 18 vCPU-minutes."]}}